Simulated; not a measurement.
{"formula": "KFeMo2O8", "space_group": "P-3m1", "property": "effective masses", "method": {"name": "r²SCAN+U without spin–orbit coupling or phonons, as the bare bands' conductivity masses, averaged over each edge's carriers at 300 K", "program": "The DFT code and BoltzTraP2 26.3.1"}, "notes": ["A carrier's mass is the harmonic mean over directions.", "The distance to the next band is the least at one k-point, among the states within 0.1 eV of the edge.", "The masses are averaged over magnetic domains.", "The moments are held in their order, which a real crystal may have lost at 300 K. Another order, even of nearly the same energy, can halve or double a heavy mass.", "Values are capped at 50 mₑ. A heavier mass is only rough, and the interpolation's noise can make it far too light.", "These masses can depend strongly on the U, and with the same U two codes differed by a quarter in one of our tests. Real carriers in such a crystal may hop as small polarons, which are left out.", "The remaining notes are on the crystal's structure and ground state.", "In our tests on oxides, the gap in r²SCAN with a U missed measured ones by 0.5 eV on average, and was about as often too wide as too narrow.", "r²SCAN+U can choose the wrong magnetic order, or give one to a crystal that really has none."], "caution": "Some of these results are doubtful; see the notes after them.", "structure": {"cell": {"a": 5.693, "c": 7.061}, "sites": [["K", "1a", 0, 0, 0], ["Fe", "1b", 0, 0, 0.5], ["Mo", "2d", "1/3", "2/3", 0.252], ["O", "2d", "1/3", "2/3", 0.0081], ["O", "6i", 0.162, 0.838, 0.331]], "relaxed_in": "r²SCAN+U (U = 2.5 eV on Fe and 2.7 eV on Mo)", "starting_structure": "a calculated one from the Materials Project"}, "values": {"electron_mass_mₑ": 3.3, "electron_masses_by_direction_mₑ": {"in the ab plane": 2.2, "along c": "over 50"}, "electron_density_of_states_mass_mₑ": 7.2, "effective_density_of_conduction_states_at_300_K_per_cm3": 4.9e+20, "distance_to_the_next_conduction_band_of_its_spin_eV": 0.09, "hole_mass_mₑ": 5.7, "hole_masses_by_direction_mₑ": {"in the ab plane": 3.9, "along c": "over 50"}, "hole_density_of_states_mass_mₑ": 9.9, "effective_density_of_valence_states_at_300_K_per_cm3": 7.8e+20, "distance_to_the_next_valence_band_of_its_spin_eV": 0.01}, "ground_state": {"method": "r²SCAN+U", "program": "dft", "energy_above_hull_meV_per_atom": 0, "magnetic_order": "antiferromagnetic"}, "notes_on_the_results": {"notes": ["Electrons: 2.19 mₑ in the ab plane and 130 along c, with a harmonic mean of 3.25. Their density-of-states mass, with all bands and valleys, is 7.24 mₑ. At the edge's own wavevector, the next band of its spin lies 0.18 eV higher. Among the states within 0.1 eV of the edge, that vertical distance falls to about 0.09 eV.", "Holes: 3.90 mₑ in the ab plane and 94 along c, with a harmonic mean of 5.74. Their density-of-states mass, with all bands and valleys, is 9.88 mₑ. At the edge's own wavevector, the next band of its spin lies 0.05 eV lower. Among the states within 0.1 eV of the edge, that vertical distance falls to about 0.01 eV.", "The magnetic cell is twice as large as the crystal's primitive cell. That folds the bands, so the next band can be the same one, brought from another wavevector."], "on_the_method": {"known_error": "We have no test on magnets or on bands as narrow as its electrons' and holes', whose masses depend strongly on the functional and the U, and whose real carriers often hop as small polarons."}}, "run_times": {"this_property": ["r²SCAN+U single point with band energies, 6 runs (24 atoms, 144 k-points, spin-polarised): from 21 s (bands at 1 k-point) to 87 s (bands at 320 k-points) on 16 vCPUs (AMD EPYC), summing to 6.4 min.", "BoltzTraP2, band interpolation and Boltzmann transport (24 atoms, 26 bands, 549 irreducible k-points): 9 s on 4 vCPUs (Intel Xeon).", "Together these used 1.7 vCPU-hours."]}}